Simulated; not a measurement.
{"formula": "CsVO3", "space_group": "Pbcm", "property": "the gap's shift by zero-point motion and by warming, and its slope", "method": {"name": "the gap with temperature, starting from the crystal as relaxed in r²SCAN", "program": "VASP 6.6.1; our DFT code; the learned potential PET-OMAD; the learned potential PET-MAD", "settings": {"functional": "r2SCAN"}, "run_in": "r²SCAN", "in_general": "Second-order perturbation theory (Allen, Heine and Cardona, non-adiabatic) shifts the ground state's band edges by PBEsol's or r²SCAN's harmonic phonons, corrected for long polar waves. Thermal expansion comes from a learned potential, which relaxes the crystal itself, and its effect from the ground state's method. Anharmonicity, spin–orbit coupling and excitons are omitted. PBE's zero-point shifts mostly lie within 25% of measured ones (Miglio and others, 2020), and slopes are usually too gentle. A run that names no functional takes r²SCAN where the tool allows that for the crystal, and otherwise PBEsol. In our tests on 15 crystals, r²SCAN's zero-point shifts were 40% over measured ones at the median. PBEsol's shifts are ABINIT's or Quantum ESPRESSO 7.5's, with our own pseudopotentials. r²SCAN's are VASP's, from displaced supercells. Our scripts join the sums and work out α, the expansion, supercells' force constants and, outside ABINIT, the longest waves."}, "values": {"zero-point_shift_of_the_gap_with_r²SCAN's_phonons_in_meV": null, "shift_of_the_gap_at_300_K_from_the_static_crystal's_with_r²SCAN's_phonons_in_meV": null, "change_of_the_gap_with_temperature_near_300_K_with_r²SCAN's_phonons_in_meV/K": null, "change_of_the_gap_with_temperature_near_300_K_at_a_fixed_lattice_with_r²SCAN's_phonons_in_meV/K": -1.901, "zero-point_shift_of_the_gap_at_a_fixed_lattice_with_r²SCAN's_phonons_in_meV": -745, "shift_of_the_gap_at_300_K_at_a_fixed_lattice_with_r²SCAN's_phonons_in_meV": -1178, "band_gap_at_300_K_with_r²SCAN's_phonons_in_eV": null, "Fröhlich_coupling_α_of_the_more_strongly_coupled_carrier_with_r²SCAN's_phonons": null}, "structure": {"cell": {"a": 5.458, "b": 12.305, "c": 5.783}, "sites": [["Cs", "4d", 0.0859, 0.0977, 0.25], ["V", "4d", 0.4494, 0.8279, 0.25], ["O", "4c", 0.4588, 0.25, 0], ["O", "4d", 0.1514, 0.8471, 0.25], ["O", "4d", 0.4102, 0.4451, 0.25]], "relaxed_in": "r²SCAN", "starting_structure": "a measured one from the Crystallography Open Database"}, "notes_on_the_results": {"notes": ["The gap with temperature, by the non-adiabatic theory of Allen, Heine and Cardona in VASP, with r²SCAN's electrons and harmonic phonons in the ground state's own cell. Relaxed again in this calculation, the atoms move by up to 0.02 Å. Between the ground state's band edges this calculation has a gap of 3.40 eV.", "At a fixed lattice, zero-point motion moves the valence edge (at a point near k = (0.5, 0, 0.36)) by +394 meV and the conduction edge (at the zone-boundary point k = (0.5, 0, 0)) by −351, and so the gap by −745. At 300 K these are +608, −571 and −1178 meV.", "For comparison, the long-range field of polar phonons alone would bind a hole by an amount that can't be said, since its band is flat or falls in some direction, and an electron by 298 meV (α = 9.6, with ⟨√m⟩² = 4.9 electron masses). That is Fröhlich's αħω, with ε∞ = 3.1, ε₀ = 7.2 and a mean polar phonon of 33 meV. The Born charges and ε∞ are by perturbation theory in our DFT code, with r²SCAN.", "The phonons' mean energy is 42 meV. The atoms' root mean square displacements along one axis at 0 and 300 K are, in pm: O 7.3 and 16.3; V 4.6 and 12.8; Cs 4.9 and 16.0.", "The crystal distorts, or has imaginary modes at rest or under a slight strain, in the learned potential PET-OMAD, which relaxes the structure in place of DFT. The thermal expansion is left out, since in the learned potential PET-MAD, which relaxes the structure in place of DFT, some modes change so steeply with strain that the approximation fails by 300 K, as it does near a soft mode or in a very anharmonic crystal. Taken at face value it gives a mean linear coefficient of 44.9 × 10⁻⁶/K.", "Without the expansion there are no totals. At a fixed lattice, the gap changes by −1.901 meV/K near 300 K.", "The phonons were calculated in one supercell, of 80 atoms and with one wave vector for its electrons, and interpolated to a mesh of 16×6×16, with a correction for longer polar waves. Halving that mesh moves the shifts at 0 and 300 K by 12 and 0 meV, and the slope by 0.05 meV/K. With no α for the valence edge, nothing here shows whether a hole would trap itself, which this theory leaves out. Another valley lies close to the conduction edge, and may shift differently. An electron couples so strongly that it may well trap itself, which this theory leaves out. The sum's broadening, of 20 meV, makes the polar phonons' part of the slope a tenth or two too steep. A few long sound waves come out imaginary or next to zero from the interpolation, and the imaginary ones are left out."]}, "run_times": {"this_calculation": ["Our DFT code, r²SCAN single point (20 atoms, 24 k-points): 10 s on 4 vCPUs (AMD EPYC).", "Our DFT code, r²SCAN DFPT permittivity and Born charges with their ground state (20 atoms, 24 k-points, further k-points of its own for the field's response): 8 s on 16 vCPUs (AMD EPYC).", "The learned potential PET-OMAD, relaxation, and quasi-harmonic phonons in supercells (20-atom unit cell): 4.7 min on 4 vCPUs (AMD EPYC).", "The learned potential PET-MAD, relaxation, and quasi-harmonic phonons in supercells (20-atom unit cell): 5.7 min on 4 vCPUs (AMD EPYC).", "Our DFT code, r²SCAN single point with band energies, 3 runs (20 atoms, 24 k-points, bands at 4 k-points): 6 to 7 s each on 4 vCPUs (AMD EPYC), summing to 20 s."]}}